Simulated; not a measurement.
{"formula": "Cd(CH4N2S)2(SCN)2·2H2O", "space_group": "P-1", "property": "refractive index and optical absorption", "method": {"name": "r²SCAN+rVV10 by independent particles, moved to HSE06's gap, without excitons, local fields, phonons or spin–orbit coupling", "program": "dft", "known_error": "In our tests on 54 crystals with direct gaps over 1.2 eV, it missed the refractive index measured below the gap by 3% on average, while Abbe numbers were about a quarter too high, and absorption near the edge was often only half the measured."}, "notes": ["Local fields would lower the index and the absorption most for light polarised perpendicular to its chains.", "Coordinates of k are in the reciprocal axes of the conventional cell.", "The remaining notes are on the crystal's structure and ground state.", "The gap in r²SCAN+rVV10 is typically 20 to 30% too narrow, by our tests."], "structure": {"cell": {"a": 5.76, "b": 7.15, "c": 8.66, "alpha": 75.14, "beta": 77.95, "gamma": 89.74}, "sites": [["Cd", "1a", 0, 0, 0], ["C", "2i", 0.0767, 0.2039, 0.5646], ["C", "2i", 0.4949, 0.2272, 0.0258], ["O", "2i", 0.3088, 0.5721, 0.6831], ["N", "2i", 0.1527, 0.8458, 0.4002], ["N", "2i", 0.1701, 0.3281, 0.4224], ["N", "2i", 0.3062, 0.1471, 0.0765], ["H", "2i", 0.0651, 0.3797, 0.3423], ["H", "2i", 0.2255, 0.9452, 0.2947], ["H", "2i", 0.2567, 0.7861, 0.4793], ["H", "2i", 0.2858, 0.593, 0.7922], ["H", "2i", 0.3061, 0.4312, 0.6999], ["H", "2i", 0.3475, 0.3639, 0.39], ["S", "2i", 0.2424, 0.6621, 0.0414], ["S", "2i", 0.2591, 0.1133, 0.6981]], "relaxed_in": "r²SCAN+rVV10", "starting_structure": "a measured one from the Crystallography Open Database"}, "values": {"refractive_index_at_long_wavelengths": 1.83, "electronic_permittivity": 3.36, "refractive_index_at_589_nm": 1.88, "refractive_index_at_589_nm_by_polarisation": {"at 27° from b": 1.69, "at 36° from c": 1.83, "at 28° from a": 2.09}, "birefringence_at_long_wavelengths": 0.356, "birefringence_at_589_nm": 0.392, "abbe_number": 26, "onset_of_direct_absorption_at_1_per_μm_eV": 4.86, "onset_above_band_gap_eV": 0.13, "onset_of_direct_absorption_at_10_per_μm_eV": 5.25, "direct_absorption_at_589_nm_per_μm": 0, "efficiency_of_an_ideal_solar_cell_0.5_μm_thick_by_direct_absorption_percent": 0.0}, "ground_state": {"method": "r²SCAN+rVV10", "program": "dft", "energy_above_hull_meV_per_atom": 88, "magnetic_order": "none"}, "notes_on_the_results": {"notes": ["Every transition is moved up by 0.79 eV, which makes the least direct gap 4.83 eV, as in HSE06. The band gap in HSE06 is 4.73 eV, and without phonons nothing is absorbed between the two.", "The transition across r²SCAN+rVV10's least direct gap, at a point near k = (0.18, 0.2, 0.49), is weak: its Kane energy 2|p|²/m is 0.05 eV, as a mean over polarisations. The first transition at that point whose mean Kane energy is 1 eV or more lies 0.99 eV higher.", "Some polarisation reaches 1 per μm at 4.83 eV, and each has done so by 5.09 eV. But they don't all reach it at once until 5.25 eV.", "Up to 12 eV, the mean ε₂, smoothed, has peaks of 6.2 at 6.2 eV and 3.1 at 10.8 eV.", "The onsets share the error of HSE06's gap. In our tests on crystals other than halides to which it gave 4 to 6 eV, HSE06 missed 14 measured band gaps by 0.4 eV on average, nearly always too narrow, and 28 edges of absorption by as much, either way.", "The remaining notes are on the crystal's structure and ground state.", "Its volume ends 5% smaller than in the measured structure from which it began. The calculation leaves out thermal and zero-point expansion."]}, "run_times": {"this_property": ["HSE06 single point with band energies (29 atoms, 18 k-points, bands at 9 k-points): 32 s on 16 vCPUs (AMD EPYC).", "r²SCAN+rVV10 single point with independent-particle optics, 2 runs (29 atoms, 48 k-points): 19 s (1 k-point for the optics, 47 empty bands) and 2.3 min (78 empty bands) on 16 vCPUs (AMD EPYC).", "Together these used 50 vCPU-minutes."]}}